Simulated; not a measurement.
{"formula": "La3Ag2Zn7", "space_group": "R-3m", "property": "relaxed structure and formation energy", "method": {"name": "r²SCAN", "program": "dft", "known_error": "On alloys and other crystals with few anions or none in our tests, it missed measured formation enthalpies by 0.05 eV per atom and volumes by 1.5% on average. Its competing phases and elements may have used any of our builds. Put on one zero, their energies agreed within 0.13 meV per atom in nine of ten, but about one magnetic run in fifty ended in another state."}, "notes": ["A learned potential took the relaxation's first steps, and DFT finished it. No distortion of lower symmetry was looked for, except any that an order of spins or orbitals brings, so the crystal may be unstable against one.", "The hull is built from a list of measured and predicted phases of these elements, in the same method. Most of those were relaxed by a learned potential and then loosely by DFT, which in a few left the potential's cell as it was.", "In our tests the cohesive energies of 22 transition metals missed by 0.4 eV per atom on average, and a compound carries its elements' errors in proportion.", "The states at the Fermi level are averaged over about 0.1 eV.", "A label such as La1 counts that element's sites, in the structure's order.", "The formation energy is relative to double hcp La, fcc Ag and hcp Zn.", "Our list of phases has no other structure of this formula, so none was compared."], "values": {"formation_energy_eV_per_atom": -0.304, "energy_above_hull_meV_per_atom": 54, "cohesive_energy_eV_per_atom": 2.62, "band_gap_eV": 0.0, "states_at_fermi_level_per_eV_per_atom": 0.56, "unenhanced_sommerfeld_coefficient_mJ_per_K2_per_mol_of_atoms": 1.31, "density_g_per_cm3": 7.52, "volume_Å3_per_atom": 20.06, "magnetic_order": "none", "dimensions_of_bonding": 3, "is_polar": false, "nearest_neighbours_Å": {"Ag–Zn": 2.71, "Zn–Zn": 2.78, "La–Ag": 3.21, "La–Zn": 3.26}, "neighbours": {"La1": "6 Ag at 3.21 Å, 12 Zn at 3.55 Å and 2 La at 3.93 Å", "La2": "12 Zn (6 at 3.26 and 6 at 3.27 Å) and 4 La (3 at 3.40 and 1 at 3.93 Å)", "Ag": "6 Zn (3 at 2.71 and 3 at 2.75 Å), 3 La at 3.21 Å and 3 Ag at 3.21 Å", "Zn1": "6 Zn at 2.79 Å and 6 La at 3.26 Å [icosahedron]", "Zn2": "2 Ag at 2.71 and 2.75 Å, 5 Zn (2 at 2.78 and 3 at 2.79 Å) and 5 La (1 at 3.26, 2 at 3.27 and 2 at 3.55 Å) [icosahedron]"}, "lowest_mixture_of_other_formulas": [{"formula": "LaZn4", "space_group": "Cmcm", "share_of_atoms": 0.625, "formation_energy_eV_per_atom": -0.372, "structure_is_from": "the Materials Project"}, {"formula": "LaAgZn", "space_group": "Imm2", "share_of_atoms": 0.25, "formation_energy_eV_per_atom": -0.352, "structure_is_by_analogy": true}, {"formula": "LaAg2", "space_group": "Imma", "share_of_atoms": 0.125, "formation_energy_eV_per_atom": -0.3, "structure_is_from": "the Materials Project"}], "energy_above_that_mixture_meV_per_atom": 54}, "structure": {"cell": {"a": 5.565, "c": 26.926}, "sites": [["La", "3a", 0, 0, 0], ["La", "6c", 0, 0, 0.1459], ["Ag", "6c", 0, 0, 0.3344], ["Zn", "3b", 0, 0, 0.5], ["Zn", "18h", 0.1663, 0.8337, 0.2513]], "relaxed_in": "r²SCAN", "before_relaxation": {"source": "a calculated one from the Alexandria database", "space_group": "R-3m", "cell": {"a": 5.618, "c": 27.117}, "sites": [["La", "3a", 0, 0, 0], ["La", "6c", 0, 0, 0.1452], ["Ag", "6c", 0, 0, 0.3345], ["Zn", "3b", 0, 0, 0.5], ["Zn", "18h", 0.1656, 0.8344, 0.2507]]}}, "notes_on_the_results": {"notes": ["No lower state came from starting with parallel or opposed spins."]}, "run_times": {"relaxation_and_ground_state": ["The learned potential PET-MAD, first guess at the structure, which DFT may not use (12 atoms): 9 s on 4 vCPUs (Intel Xeon).", "r²SCAN single point, 9 runs (12 atoms): from 11 s (196 k-points, light settings) to 38 s (196 k-points, spin-polarised, light settings) on 4 vCPUs, summing to 3.0 min.", "r²SCAN single point, 3 runs (24 atoms, spin-polarised, light settings): from 13 s (98 k-points) to 24 s (100 k-points) on 16 vCPUs (AMD EPYC), summing to 53 s.", "r²SCAN relaxation (12 atoms, 196 k-points, 5 steps): 12 s on 16 vCPUs (AMD EPYC).", "r²SCAN single point with band energies (12 atoms, 196 k-points, bands at 98 k-points): 10 s on 16 vCPUs (AMD EPYC).", "Together these used 32 vCPU-minutes."]}}